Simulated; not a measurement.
{"formula": "Y3PSe2", "space_group": "Immm", "property": "Bader charges", "method": {"name": "r²SCAN, with Bader's analysis of the density", "program": "our DFT code", "known_error": "In our tests on over 100 crystals, our DFT code's and VASP's mean charges of an element differed by 0.01 e in the median, and by about 0.3 e at most, in perchlorates, where our DFT code's match a calculation with all the electrons."}, "notes": ["A Bader charge is not an oxidation state: in a salt it's usually smaller, and in an alloy it also counts how the atoms share the space.", "Our own script averages the atoms' charges, and gives any maximum of the density on a bond between two like atoms of a non-metal or metalloid to those atoms.", "Electrons between the atoms, as in an electride, count as an atom's unless the density has a maximum there."], "values": {"mean_charges_e": {"Y": 1.75, "P": -2.14, "Se": -1.56}, "mean_basin_volumes_Å3": {"Y": 15.7, "P": 31.2, "Se": 31.6}}, "structure": {"cell": {"a": 4.031, "b": 5.706, "c": 12.315}, "sites": [["Y", "2a", 0, 0, 0], ["Y", "4i", 0, 0, 0.3481], ["P", "2d", 0.5, 0, 0.5], ["Se", "4j", 0.5, 0, 0.1705]], "relaxed_in": "r²SCAN", "starting_structure": "a calculated one from the Alexandria database"}, "ground_state": {"method": "r²SCAN", "program": "our DFT code", "energy_above_hull_meV_per_atom": 3, "magnetic_order": "none"}, "run_times": {"this_property": ["Our DFT code, r²SCAN single point with Bader charges (6 atoms, 576 k-points): 18 s on 4 vCPUs (AMD EPYC)."]}}